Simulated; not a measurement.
{"formula": "GaZr4N3", "space_group": "P6_3/mmc", "property": "band gap", "method": {"name": "HSE06, without phonons or spin–orbit coupling", "program": "dft", "known_error": "In our tests HSE06 closed several narrow gaps, of up to 0.3 eV, and an optical one of 0.75 eV. A zero can also be false where the real crystal has a lower symmetry."}, "notes": ["The calculation keeps the crystal's symmetry, so it could miss a gap that needs orbitals or charges to order, or atoms to pair."], "values": {"band_gap_eV": 0.0}, "structure": {"cell": {"a": 3.249, "c": 24.63}, "sites": [["Ga", "2c", "1/3", "2/3", 0.25], ["Zr", "4e", 0, 0, 0.159], ["Zr", "4f", "1/3", "2/3", 0.0553], ["N", "2a", 0, 0, 0], ["N", "4f", "1/3", "2/3", 0.6069]], "relaxed_in": "r²SCAN", "starting_structure": "a calculated one from the Open Quantum Materials Database"}, "ground_state": {"method": "r²SCAN", "program": "dft", "energy_above_hull_meV_per_atom": 33, "band_gap_eV": 0.0, "magnetic_order": "none"}, "notes_on_the_results": {"notes": ["The valence and conduction bands overlap, by at least 0.63 eV."]}, "run_times": {"this_property": ["HSE06 single point with band energies (16 atoms, 162 k-points, bands at 8 k-points): 4.5 min on 16 vCPUs (AMD EPYC)."]}}